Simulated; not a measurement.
{"property": "migration barrier of a dopant or an impurity", "host": "MgO", "host_structure": "rock-salt", "guest": "Ga", "defect": "interstitial Ga", "charge": 3, "unpaired_electrons": 0, "choice_of_charge": "A rough first look in r²SCAN tried the charges +3 and +1. This one was taken as the lowest of those over part of the gap. It needn't be the stable one at a given Fermi level.", "definition": "The highest point of the lowest path that was found on which the guest can travel without end in at least one direction, counted from the defect's lowest form (a form is a relaxed local minimum), at a fixed charge and spin. As for diffusion in equilibrium, the path needn't pass through that form, though a guest that starts there has to get out of it first. The guest may take a host atom's site while that atom stays beside it (within 3.3 Å for the lowest form, unless the path has a lower one, and about 4.7 Å on the way, or 0.3 Å more in the larger cell). It leaves out the energy to form the defect, and any trapping at others.", "method": "Plane-wave PAW DFT in our DFT code, on the host's r²SCAN lattice, with the supercell fixed and all atoms free. Forms were relaxed from many starts and joined by climbing-image elastic bands, in r²SCAN at 420 eV, in 128 sites with one mean-value k-point. The search then went on from its low forms and hops in 250 sites with the Γ point. In all it took 88 relaxations and 51 bands in r²SCAN. r²SCAN's barrier is from single points on the deciding structures, at 520 eV with one mean-value k-point. HSE06's adds to each of those the change from r²SCAN to HSE06 in the 128-site cell, where both relaxed the forms and the bands. HSE06 had no search of its own. The barrier has no spin polarisation. Single points at 420 eV, with the searches' k-points, then tested the lowest form and the highest saddle against r²SCAN's triplet and, if that lay under 2.5 eV above, against a start with opposite spins. Warnings about magnetism can come from those. A charged cell has a uniform background, and no correction, which would nearly cancel in a barrier. There is no zero-point, thermal, spin–orbit or added dispersion term.", "known_errors": "Against measured barriers of interstitials, r²SCAN missed 13 in covalent semiconductors, mostly silicon, by 0.11 eV on average (at worst 0.75 too low); 5 of H, Li and He in TiO₂, SnO₂ and In₂O₃ by 0.42 eV on average (at worst 1.15 too low); and 10 loosely measured ones, most in nitrides, by 0.43 eV on average (at worst 1.15 too low). HSE06 did about as well. None was of a halogen or in HfO₂, ZrO₂ or Al₂O₃, and a measured barrier can include trapping or be along a harder direction. The search can miss a lower form or path. A second one, with other random starts and twice the effort, moved 3 of 97 barriers by over 0.1 eV. VASP, on the same structures, came within 0.02 eV of 18 r²SCAN barriers of closed-shell defects in hosts with a gap, on average, and 0.11 at worst.", "migration_barrier_eV": {"r2SCAN": 0.74, "HSE06": 0.67}, "r2SCAN_barrier_is_for_travel": "in all three dimensions", "directions": {"about": "These are r²SCAN's as relaxed, and those by extent count from form A. Directions and planes are in the conventional cell, and stand for their equivalents, which together may span more dimensions than one path does. All but the lowest had a lighter search, and so are upper bounds.", "r2SCAN_barriers_by_extent_of_travel_eV": {"in all three dimensions": 0.73}}, "path": {"about": "Structures and energies here are r²SCAN's as relaxed, before the final single points, and energies count from form A. A letter stands for all of a form's copies by symmetry, and a hop may be taken either way. Up to five of the lowest forms are listed, with those on the path. Other atoms than those named may lie well off their sites.", "forms": {"A": {"r2SCAN_energy_eV": 0.0, "is": "Ga between the sites. Nearest to the guest are 4 O at 1.80 Å."}, "B": {"r2SCAN_energy_eV": 0.39, "is": "Ga 0.5 Å from a site of Mg, with a displaced Mg atom 2.3 Å from it. Nearest to the guest are 3 O at 1.85 Å."}}, "hops": [{"hop": 1, "between": ["A", "B"], "largest_moves": "Ga by 1.4 Å and Mg by 1.3 Å", "r2SCAN_energies_along_it_eV": [0.0, 0.32, 0.65, 0.51, 0.39]}, {"hop": 2, "between": ["B", "B"], "largest_moves": "Mg by 2.1 Å and Ga by 0.6 Å", "r2SCAN_energies_along_it_eV": [0.39, 0.5, 0.73, 0.61, 0.44, 0.39], "is_the_highest": true}], "a_sequence_of_hops_that_repeats": [1, 2, 1], "at_the_highest_saddle": "Nearest to the guest are 4 O at 1.80 to 1.88 Å."}, "r2SCAN_as_relaxed_by_sites_in_the_supercell_eV": {"128": 0.89, "250": 0.73, "128, for the larger cell's form and saddle": 0.89}, "structures": {"about": "The cells are the host's r²SCAN ones. The atoms are those within 4.5 Å of the guest, in Å from it, as r²SCAN relaxed them. The saddle needn't lie beside the lowest form.", "space_group": "Fm-3m (225)", "conventional_cell_ang": [[4.204, 0.0, 0.0], [0.0, 4.204, 0.0], [0.0, 0.0, 4.204]], "supercell_ang": [[0.0, 10.511, 10.511], [10.511, 0.0, 10.511], [10.511, 10.511, 0.0]], "lowest_form": ["Ga 0.00 0.00 0.00", "O 1.04 -1.04 1.04", "O 1.04 1.04 -1.04", "O -1.04 1.04 1.04", "O -1.04 -1.04 -1.04", "Mg 1.35 1.35 1.35", "Mg -1.36 -1.35 1.35", "Mg -1.36 1.35 -1.35", "Mg 1.35 -1.36 -1.36", "O 1.06 3.21 1.06", "O 3.21 1.06 1.06", "O 3.21 -1.06 -1.06", "O 1.06 1.06 3.21", "O -1.06 -1.06 3.21", "O -1.06 3.21 -1.06", "O 1.06 -3.21 -1.06", "O 1.06 -1.06 -3.21", "O -1.06 1.06 -3.21", "O -1.06 -3.21 1.06", "O -3.21 1.06 -1.06", "O -3.21 -1.06 1.06", "Mg 1.06 -1.06 3.23", "Mg 3.23 -1.06 1.06", "Mg 1.06 3.23 -1.06", "Mg 3.23 1.06 -1.06", "Mg -1.06 1.06 3.23", "Mg -1.06 3.23 1.06", "Mg 1.06 -3.24 1.06", "Mg 1.06 1.06 -3.24", "Mg -1.06 -3.23 -1.06", "Mg -3.24 1.06 1.06", "Mg -1.06 -1.06 -3.24", "Mg -3.24 -1.06 -1.06"], "highest_saddle": ["Ga 0.00 0.00 0.00", "O 0.00 -0.51 1.72", "O 0.00 1.72 -0.51", "O -1.69 -0.58 -0.58", "O 1.69 -0.58 -0.58", "Mg 0.00 -1.61 -1.61", "Mg 0.00 1.76 1.76", "Mg -2.14 -0.57 1.67", "Mg -2.14 1.67 -0.57", "Mg 2.14 -0.57 1.67", "Mg 2.14 1.67 -0.57", "O 0.00 -2.90 -0.33", "O 0.00 -0.33 -2.90", "O -2.05 1.53 1.53", "O 2.05 1.53 1.53", "Mg 0.00 -2.75 1.65", "Mg 0.00 1.65 -2.75", "Mg -2.08 -2.78 -0.46", "Mg -2.08 -0.46 -2.78", "Mg 2.08 -2.78 -0.46", "Mg 2.08 -0.46 -2.78", "O -2.10 -2.65 1.59", "O -2.10 1.59 -2.65", "O 2.10 -2.65 1.59", "O 2.10 1.59 -2.65", "Mg 0.00 -0.55 3.76", "Mg 0.00 3.76 -0.55", "O 0.00 3.71 1.57", "O 0.00 1.57 3.71", "O 1.81 -2.59 -2.59", "O -1.81 -2.59 -2.59", "O -2.11 -0.55 3.69", "O -2.11 3.69 -0.55", "O 2.11 -0.55 3.69", "O 2.11 3.69 -0.55", "Mg -4.27 -0.55 -0.55", "Mg 4.27 -0.55 -0.55", "O -4.16 -0.55 1.52", "O -4.16 1.52 -0.55", "O 4.16 -0.55 1.52", "O 4.16 1.52 -0.55", "Mg 0.00 -3.17 -3.17"]}, "warnings_in_any_run_including_those_set_aside": {"cutoff_below_recommended": "The cutoff of 420 eV is below the recommended 500 eV.", "neb_end_point": "The last end point is at least 0.385 eV higher than another geometry on the same side of the energy maximum, so the barrier from this end point is underestimated."}, "run_times": ["a first look at one charge, with several r²SCAN relaxations side by side, in our DFT code (129 atoms): 159 s on 16 vCPUs (AMD EPYC).", "a stretch of the search, which is many r²SCAN relaxations and elastic bands, in our DFT code, 3 runs (129 to 251 atoms): 1,177 to 6,451 s each on 16 vCPUs (AMD EPYC).", "r²SCAN single point, in our DFT code, 2 runs (129 atoms): 30 to 32 s each on 16 vCPUs (AMD EPYC).", "r²SCAN single point, at the higher cutoff and on the finer mesh, in our DFT code, 3 runs (251 atoms): 61 to 75 s each on 16 vCPUs (AMD EPYC).", "relaxations in r²SCAN and then in HSE06, in our DFT code (129 atoms): 126 s on 16 vCPUs (AMD EPYC).", "elastic bands in r²SCAN and then in HSE06, with their ends' relaxations, in our DFT code, 2 runs (129 atoms): 428 to 490 s each on 16 vCPUs (AMD EPYC).", "HSE06 single point, in our DFT code (129 atoms): 100 s on 16 vCPUs (AMD EPYC).", "r²SCAN single points that test a closed shell against spin-polarised states, in our DFT code, 3 runs (129 to 251 atoms): 46 to 150 s each on 16 vCPUs (AMD EPYC)."]}